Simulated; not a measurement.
{"step": "HCl* → Cl* + H*", "face": "β-Mo₂N(001)", "about": "Part of a network of reactions for the thermal atomic layer deposition of Mo2N on itself. The slab was cut from the crystal at rev-vdW-DF2's lattice (a = 4.244, c = 7.987 Å), and is 10.3 Å thick, with its lowest 67% of atoms held and Mo and N outermost. In rev-vdW-DF2 it had the lowest surface energy of 12 endings with the film's own formula, of 8 low-index faces that aren't polar, each in its smallest cell. In rev-vdW-DF2's tests of this slab with Cl, CO and an adatom, a finer k-mesh than the energies' moved an energy of adsorption by up to 0.03 eV (1.3%), a wider cell (where the site was the same) by 0.01 eV (0.4%), and more held layers by 0.01 eV (0.6%), where the percentages are of those energies' mean size. In rev-vdW-DF2 3.5% of the bulk crystal's phonon modes are imaginary, down to 125i cm⁻¹, so it may distort, though this slab didn't. By that functional's static energies this ending would take up more N wherever the film is stable, so a lone fragment here binds to a face that would probably be partly covered. Vibrations are taken on a rigid slab, so by the reduced mass the stretch of a bond to one of its N, other than H's, can be a quarter or more too low. The film is taken to be this form of the crystal, though it may grow in another, or be amorphous.", "method": "Plane-wave PAW DFT in our DFT code. rev-vdW-DF2 made the structures and vibrations, from starts that learned potentials proposed, and r²SCAN+rVV10, optB88-vdW and RPBE are single points on those structures. optB88-vdW is close kin to rev-vdW-DF2, so their agreement shows little, and RPBE has no dispersion, so it binds large fragments too weakly. A star marks what is adsorbed. Each fragment is alone in its cell on a clean face, where a film that grows is crowded and rough. Energies are electronic, with no zero-point energy unless they say so. The slab is Mo72N36, with its lowest 72 atoms held, in a cell of 1.08 nm² by 25 Å, with a dipole correction. Its k-mesh is 2×2 shifted for structures and 3×3 shifted for energies, which are extrapolated from a Gaussian smearing of 0.2 eV. Each energy had a search for lower electronic states. rev-vdW-DF2's also tested for a magnet, and the other methods have spin only where it found one. Wavenumbers are with the slab held still, so by the reduced mass the stretch of a bond to one of its atoms is too low, by up to about half where that atom is much the lighter. Reactants and products are each at their lowest found, and apart, from runs that aren't among those timed here. Free molecules and solids were relaxed in rev-vdW-DF2 too, in cells and meshes of their own, and each method has one cutoff for them and the slab. Atoms count as bonded within 1.22 times the sum of their covalent radii plus 0.1 Å, and hollows of different stacking aren't told apart.", "search": "The learned potential PET-MAD began 18 scans and 40 guesses with the bonds half made, and refined the lowest, which it also tried at 24 other places. Another learned potential climbed from 32 copies of the lowest tops. DFT tried 2 of the lowest paths, and a lower one may exist. Moves between sites and conformers are taken to be faster than the step. One calculator jumped between all these structures, which is the likely cause of any warning on its trajectory's energy.", "known_errors": ["Against 15 barriers of small molecules on Ru, Rh, Ir and NiAl, derived from measurements (three are those of functionals that match molecular beams, one of them RPBE), the mean absolute error was 0.41 eV (46% of the mean size) in rev-vdW-DF2, 0.50 (55%) in r²SCAN+rVV10, 0.35 (39%) in optB88-vdW and 0.16 (18%) in RPBE. On average rev-vdW-DF2 put the 7 from the gas 0.56 eV (77%) too low, the 5 splittings on the surface 0.29 eV (31%) too low and the 3 recombinations 0.28 eV (22%) too high. In rev-vdW-DF2, 29 differences between them of over 0.2 eV (0.87 on average) were 58% off, and 86% had the right sign. So rev-vdW-DF2 missed our pass mark (0.2 eV and 25%, with differences under 50% off and 85% right in sign). RPBE met it. Trends between faces are barely tested. No measured case had a halogen, a precursor or a large ligand, or was on Mo or a silicide.", "A random 162 steps were searched again on PET-MAD alone, about three times as hard and from another seed. In rev-vdW-DF2 its top was over 0.1 eV lower (about 14% of a typical barrier) in 24, and that much higher in 11. Only 10 of the lower ones were converged saddles that lead to the products, and those were at most 0.5 eV lower.", "As a test of the program alone, VASP made r²SCAN+rVV10 single points on the same structures for 1099 steps of smaller fragments without spin. Its barriers differed from our DFT code's by a mean 0.004 eV (0.6% of their mean size), and by at most 0.03."], "outcome": "The top is a saddle that was converged on DFT's forces, with a negative curvature along its mode. DFT relaxations from its two sides gave the structures before and after it. Those could stop at 0.05 eV/Å, so either may be a shelf and no true minimum.", "top_above_the_reactants_eV": {"rev-vdW-DF2": 0.06, "r²SCAN+rVV10": 0.03, "optB88-vdW": 0.08, "RPBE": 0.05, "range": "0.05 eV, of values near zero (0.05 eV without RPBE)"}, "top_above_the_free_molecule_eV": {"rev-vdW-DF2": -0.38, "r²SCAN+rVV10": -0.5, "optB88-vdW": -0.39, "RPBE": 0.09, "range": "0.59 eV, 174% of their mean size (0.12 eV without RPBE)", "signs": "differ, but only by RPBE's"}, "reaction_energy_eV": {"rev-vdW-DF2": -2.0, "r²SCAN+rVV10": -2.1, "optB88-vdW": -1.96, "RPBE": -1.79, "range": "0.31 eV, 16% of their mean size (0.14 eV without RPBE)", "signs": "agree"}, "rates": {"about": "By transition-state theory, at kT/h over the highest in free energy of the top and the two sides, with no tunnelling, diffusion or count of equivalent paths. Where two fragments meet, a constant is per site, and is to be multiplied by both coverages. The adsorbate's atoms vibrate harmonically on a rigid slab, with imaginary modes and those under 50 cm⁻¹ raised to that, which understates the entropy of what is loosely bound.", "°C": [200, 300, 400], "forward": {"rev-vdW-DF2_zero_point_change_to_the_top_eV": -0.05, "rev-vdW-DF2_prefactor_over_the_top_at_300_°C_per_s": "5.1e+11", "log10_rate_constant_per_s": {"rev-vdW-DF2": [11.6, 11.6, 11.6], "r²SCAN+rVV10": [12.0, 11.9, 11.9], "optB88-vdW": [11.4, 11.4, 11.5], "RPBE": [11.7, 11.7, 11.7], "range": [0.6, 0.5, 0.4], "range_without_RPBE": [0.6, 0.5, 0.4]}}, "backward": {"rev-vdW-DF2_zero_point_change_to_the_top_eV": 0.01, "rev-vdW-DF2_prefactor_over_the_top_at_300_°C_per_s": "9.2e+12", "log10_rate_constant_per_s": {"rev-vdW-DF2": [-9.1, -5.2, -2.5], "r²SCAN+rVV10": [-9.8, -5.8, -3.0], "optB88-vdW": [-8.8, -5.0, -2.3], "RPBE": [-6.8, -3.3, -0.9], "range": [3.0, 2.5, 2.1], "range_without_RPBE": [1.0, 0.8, 0.7]}}, "from_the_gas": {"about": "Of an ideal gas that is trapped at every collision, and then either leaves or takes this step, on 15 sites a nm².", "collisions_per_site_and_s_at_10_Pa": [13000.0, 12000.0, 11000.0], "log10_chance_per_collision": {"rev-vdW-DF2": [0.0, 0.0, -0.1], "r²SCAN+rVV10": [0.0, 0.0, 0.0], "optB88-vdW": [0.0, 0.0, -0.1], "RPBE": [-3.2, -3.0, -2.8], "range": [3.2, 3.0, 2.8], "range_without_RPBE": [0.0, 0.0, 0.1]}}}, "in_rev-vdW-DF2": {"apart": {"HCl*": "Cl to 1 Mo", "Cl*": "Cl to 2 Mo", "H*": "H to 4 Mo"}, "along_the_path": {"before": {"eV_against_the_top_on_the_structures_mesh": -0.05, "parting_Cl1–H2_Å": 1.31, "bonded": "Cl to 1 Mo"}, "top": {"eV_against_the_top_on_the_structures_mesh": 0.0, "parting_Cl1–H2_Å": 1.41, "bonded": "Cl to 1 Mo"}, "after": {"eV_against_the_top_on_the_structures_mesh": -1.25, "parting_Cl1–H2_Å": 3.15, "bonded": "Cl to 2 Mo; H to 1 N"}}, "at_the_top": {"bonds_to_the_slab_Å": {"Cl1–Mo(s)": [2.68]}, "own_bonds_Å": {"Cl1–H2": 1.41}, "bader_charge_e": -0.08, "bader_charges_e": {"Cl1": -0.45, "H2": 0.37}, "work_function_eV": {"clean": 4.15, "with_it": 4.17}, "d_band_centre_of_the_bonded_atoms_when_clean_eV": -0.35, "largest_move_of_a_slab_atom_Å": 0.06, "wavenumbers_cm-1": "186i 53 103 392 544 1473", "structure_Å": "Cl1 0.00 0.00 2.39; H2 -0.74 -0.80 1.50; Mo(s) 0.38 0.28 -0.24"}}, "notes": ["No barrier was sought between the gas and its adsorbed state."], "run_times": ["a search for a fragment's poses with the learned potential PET-MAD (110 atoms): 307 s on 16 vCPUs (Intel Xeon).", "a search for a step's saddles with the learned potential PET-MAD (110 atoms): 1,446 s on 16 vCPUs (AMD EPYC).", "rev-vdW-DF2 search for a saddle and its ends in our DFT code, with the learned potential PET-MAD choosing the steps, 2 runs (110 atoms): 1,048 to 1,173 s each on 16 vCPUs (AMD EPYC, Intel Xeon).", "rev-vdW-DF2 relaxation of a slab in our DFT code (108 atoms): 56 s on 16 vCPUs (AMD EPYC).", "rev-vdW-DF2 single point on a slab in our DFT code, with a search for lower electronic states, 3 runs (108 to 110 atoms): 35 to 556 s each on 16 vCPUs (AMD EPYC, Intel Xeon).", "r²SCAN+rVV10 single point on a slab in our DFT code, with a search for lower electronic states, 2 runs (108 to 110 atoms): 243 to 332 s each on 16 vCPUs (AMD EPYC, Intel Xeon).", "optB88-vdW single point on a slab in our DFT code, with a search for lower electronic states, 2 runs (108 to 110 atoms): 104 to 247 s each on 16 vCPUs (Intel Xeon).", "RPBE single point on a slab in our DFT code, with a search for lower electronic states, 2 runs (108 to 110 atoms): 180 to 190 s each on 16 vCPUs (Intel Xeon).", "searches for saddles and their ends with a learned potential, and not DFT (110 atoms): 11 s on one shared H100.", "rev-vdW-DF2 force constants of an adsorbate by finite differences in our DFT code (110 atoms): 249 s on 16 vCPUs (AMD EPYC)."]}